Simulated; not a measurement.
{"molecule": "Co(NH2)2", "what": "How diamidocobalt ionises, takes up an electron and breaks into ions, in the gas", "formula": "H4CoN2", "ligands": {"NH2": "amido"}, "about": "Each species is calculated as one molecule in vacuum, in its lowest form found. Molecules are chosen to fill series, and some have never been made.", "series": ["The ions of M(NH2)2, in the gas", "The ions of Co(NH2)X, in the gas", "The ions of CoX2, in the gas", "The ions of CoF₂₋ₙ(NH2)ₙ, in the gas", "The ions of CoCl₂₋ₙ(NH2)ₙ, in the gas", "The ions of Co(NH2)₂₋ₙ(iPr-amd)ₙ, in the gas", "Ions by the loss of NH2 from M(NH2)2, in the gas", "Ions by the loss of NH2 from Co(NH2)X, in the gas", "Ions by the loss of X from Co(NH2)X, in the gas", "Ions by the loss of X from CoX2, in the gas"], "method": {"program": "PySCF 2.15.1, with density fitting. Our own code converges most of its orbitals, by direct minimisation, moves the atoms, and does some of its sums in a faster order.", "structures": "Relaxed in ωB97X-D3(BJ) and def2-TZVP (def2-SVP on C and H past 12 atoms), with core potentials beyond Kr, and with diffuse s and p functions for an anion. Differences of its forces gave the harmonic vibrations. Hirshfeld's charges and spins rest on spherical, spin-restricted Hartree–Fock atoms in their ground configurations, with fractional fillings.", "search": "A neutral's shapes, conformers and spins were searched with the learned potential OrbMol-v2, and then with DFT. Each ion was relaxed in its likely spins, first in def2-SVP, from the neutral's structure, from forms that the potential proposed and, with up to 8 atoms, from stretched and bent ones. It's the lowest form that any start reached, even if its bonds changed. Other isomers weren't searched for, and may lie lower.", "energies": "Differences of single points on those structures, with all electrons and scalar relativity (X2C), in x2c-TZVPPall with diffuse s, p and d functions (on H, x2c-TZVPall with a diffuse s). Each electronic state is the lowest found in ωB97X-D3(BJ), and the other methods start from it. Open shells are unrestricted, and so is a singlet where that was found to lower it. The main method is ωB97M-V, whose VV10 term is added after convergence, and B2GP-PLYP is a double hybrid. Each species has the spin that is lowest in ωB97M-V, unless all three other functionals put another lower. PBE0, and r²SCAN more so, tend to spread a hole or an extra electron too widely, which makes such ions too stable. An anion counts only if it holds its electron, in ωB97M-V and at its own structure, since the energy of one that doesn't depends on the basis.", "CCSD(T)": "On BHandHLYP's determinant of the same state, in x2c-QZVPPall with diffuse s to f functions (on H, x2c-TZVPPall with diffuse s and p). The empty orbitals are cut to the natural ones with fillings over about 10⁻⁴, and MP2 adds the rest. The valence is correlated, with the outer core of groups 1 to 12 and the filled d shell of groups 13 and 14. It isn't extrapolated to a complete basis.", "shared_terms": "Every method's value includes the same spin–orbit shift, from two-component X2C with Boettger's screening, in a split-valence basis, with 30% exact and 70% non-collinear Slater exchange, whose spin part is scaled where a transition metal's spin would otherwise change. In tests that scaling itself lowered a state by up to 0.14 eV (2% of an ionisation energy), and which states had it isn't recorded. The shift can also miss much of a degenerate level's lowering, which matters most in small radicals of heavy metals. Adiabatic values and thresholds are for 0 K, with the same unscaled zero-point energies. Vertical ones have none. An affinity is positive where the anion lies below the neutral.", "neutrals_whose_search_was_refined_in_PBE0-D3(BJ)_in_dft": ["NH2"]}, "checks_against_measurements": ["On 24 measured vertical ionisation energies of transition metals' compounds (d⁰ and d¹⁰ halides and oxides, metallocenes and two carbonyls), ωB97M-V is off by a mean of 0.22 eV (2.3%), which passes the limit of 5% that was set beforehand, as do its trends. It had no case like this one, so this counts as unchecked.", "On 23 measured adiabatic ionisation energies of transition metals' compounds (small oxides, carbonyls, Cp compounds and three monofluorides), ωB97M-V is off by a mean of 0.22 eV (2.9%), which passes the limit of 5% that was set beforehand, as do its trends. It had no case like this one, so this counts as unchecked.", "On 36 measured adiabatic electron affinities of transition metals' compounds (mostly oxides and carbonyls, with only two halides), ωB97M-V is off by a mean of 0.20 eV (9.8%), which passes the limit of 12% that was set beforehand, as do its trends. It had no case like this one, so this counts as unchecked.", "On 14 measured vertical detachment energies (two thirds of them of metal halides' closed-shell anions), ωB97M-V is off by a mean of 0.13 eV (2.7%), but that is too few to judge. It gave no value for 1 more. Its mean signed error is -2.0%, and its largest is 0.22 eV. Its differences between related molecules are 17% off, and 5 of the 5 that are clearly not zero have the right sign. The other methods' mean errors are PBE0-D3(BJ) 11.1% on 14, r²SCAN-D4 15.0% on 14, B2GP-PLYP-D3(BJ) 5.4% on 14, CCSD(T) 1.2% on 14.", "On 16 measured thresholds of dissociative ionisation (of halomethanes, three hydrides and three carbonyls), ωB97M-V is off by a mean of 0.25 eV (2.1%), which passes the limit of 3% that was set beforehand, as do its trends. It had no case like this one, so this counts as unchecked.", "Vertical affinities and the other thresholds have no check of their own."], "check_of_the_search": "120 of these molecules, of up to 25 atoms, were drawn at random and calculated again from other starts, with twice the search. Of 63 main-group ones, 59 kept their ionisation energies and adiabatic affinity within 0.05 eV (about 0.5% of an ionisation energy), and in 1 a value changed by over 0.2 eV or only one search found the ion. Of 57 with a transition metal, 54 kept their ionisation energies and adiabatic affinity within 0.05 eV (about 0.5% of an ionisation energy), and in none a value changed by over 0.2 eV or only one search found the ion.", "check_in_a_second_code": "Psi4 1.11 repeated ωB97M-V's single points for 56 small molecules drawn at random, from its own first guess and with no search for the electronic state. Of 99 adiabatic ionisation energies and affinities, 88 agree within 0.02 eV (about 0.2% of an ionisation energy, or 1% of an affinity), and 9 differ by over 0.1 eV. In 8 of those Psi4's total energies are the higher, as they would be if it stopped in a higher state. The median difference is 0.3 meV. ", "doubts": ["Some of these results are doubtful; see the notes after them."], "ionisation": {"vertical_ionisation_energy": {"eV": {"ωB97M-V": 8.34, "PBE0-D3(BJ)": 8.1, "r²SCAN-D4": 7.81, "B2GP-PLYP-D3(BJ)": 8.46, "CCSD(T)": 8.27}, "agreement": "They agree on its sign, and span 0.65 eV (8% of ωB97M-V's).", "of_which_eV": {"spin–orbit": -0.05}}, "adiabatic_ionisation_energy": {"eV": {"ωB97M-V": 8.14, "PBE0-D3(BJ)": 7.91, "r²SCAN-D4": 7.58, "B2GP-PLYP-D3(BJ)": 7.76, "CCSD(T)": 8.19}, "agreement": "They agree on its sign, and span 0.61 eV (7% of ωB97M-V's).", "of_which_eV": {"zero-point": 0.01, "spin–orbit": 0.0}}, "the_ion's_relaxation_from_the_neutral's_structure_in_ωB97M-V_eV": -0.26, "the_orbital_that_is_emptied_in_ωB97M-V": {"percent_on": {"N 2p": 87, "Co 3d": 12}, "rms_radius_Å": 1.4, "without_that_electron_it_is_a": "triplet"}}, "attachment": {"vertical_electron_affinity": {"eV": {"ωB97M-V": 0.85, "PBE0-D3(BJ)": 0.72, "r²SCAN-D4": 0.92, "B2GP-PLYP-D3(BJ)": 0.5, "CCSD(T)": 0.92}, "agreement": "They agree on its sign, and span 0.42 eV (49% of ωB97M-V's).", "of_which_eV": {"spin–orbit": 0.0}}, "adiabatic_electron_affinity": {"eV": {"ωB97M-V": 0.98, "PBE0-D3(BJ)": 0.83, "r²SCAN-D4": 1.02, "B2GP-PLYP-D3(BJ)": 0.64, "CCSD(T)": 1.0}, "agreement": "They agree on its sign, and span 0.38 eV (39% of ωB97M-V's).", "of_which_eV": {"zero-point": 0.07, "spin–orbit": 0.0}}, "anion's_vertical_detachment_energy": {"eV": {"ωB97M-V": 1.15, "PBE0-D3(BJ)": 1.02, "r²SCAN-D4": 1.22, "B2GP-PLYP-D3(BJ)": 0.81, "CCSD(T)": 1.19}, "agreement": "They agree on its sign, and span 0.41 eV (36% of ωB97M-V's).", "of_which_eV": {"spin–orbit": 0.0}}, "the_ion's_relaxation_from_the_neutral's_structure_in_ωB97M-V_eV": -0.06, "the_extra_electron's_orbital_in_the_relaxed_anion_in_ωB97M-V": {"percent_on": {"Co 3d": 54, "Co 4s": 39}, "rms_radius_Å": 1.6, "without_that_electron_it_is_a": "quartet"}}, "breaking": {"a_threshold_is": "The least energy that an electron has to bring, for two parts at rest in their lowest forms. An ion can appear later than that, since no barrier or rate of breaking is calculated, and attachment happens only at the molecule's resonances, which aren't calculated either. A negative threshold means that the step gives out energy. To break a bond into neutrals or an ion pair, an electron usually has to excite the molecule first, which can take several eV more than the energy given. Only the breaks that are listed were calculated, and another, such as one within a ligand or the loss of H2 or HX, may need less.", "breaks": [{"parts": [{"species": "Co(NH2)", "name": "amidocobalt", "spins": {"Co(NH2)": "triplet", "Co(NH2)⁺": "quartet", "Co(NH2)⁻": "quartet"}, "in_ωB97M-V_eV": {"adiabatic ionisation energy": 7.32, "adiabatic electron affinity": 0.84}}, {"species": "NH2", "name": "amino radical", "spins": {"NH2": "doublet", "NH2⁺": "triplet", "NH2⁻": "singlet"}, "in_ωB97M-V_eV": {"adiabatic ionisation energy": 11.11, "adiabatic electron affinity": 0.67}}], "thresholds": [{"bond dissociation energy at 0 K": "Co(NH2)2 → Co(NH2) + NH2", "eV": {"ωB97M-V": 3.46, "PBE0-D3(BJ)": 3.54, "r²SCAN-D4": 3.45, "B2GP-PLYP-D3(BJ)": 3.76, "CCSD(T)": 3.71}, "agreement": "They agree on its sign, and span 0.31 eV (9% of ωB97M-V's).", "of_which_eV": {"zero-point": -0.19, "spin–orbit": 0.0}}, {"dissociative ionisation": "e⁻ + Co(NH2)2 → Co(NH2)⁺ + NH2 + 2 e⁻", "eV": {"ωB97M-V": 10.78, "PBE0-D3(BJ)": 10.72, "r²SCAN-D4": 10.71, "B2GP-PLYP-D3(BJ)": 10.87, "CCSD(T)": 10.96}, "agreement": "They agree on its sign, and span 0.25 eV (2% of ωB97M-V's).", "of_which_eV": {"zero-point": -0.17, "spin–orbit": 0.01}, "dissociation_energy_of_Co(NH2)2⁺_into_these_in_ωB97M-V_eV": 2.64}, {"dissociative ionisation": "e⁻ + Co(NH2)2 → Co(NH2) + NH2⁺ + 2 e⁻", "eV": {"ωB97M-V": 14.57, "PBE0-D3(BJ)": 14.63, "r²SCAN-D4": 14.53, "B2GP-PLYP-D3(BJ)": 14.84, "CCSD(T)": 14.83}, "agreement": "They agree on its sign, and span 0.31 eV (2% of ωB97M-V's).", "of_which_eV": {"zero-point": -0.25, "spin–orbit": 0.0}, "dissociation_energy_of_Co(NH2)2⁺_into_these_in_ωB97M-V_eV": 6.43}, {"dissociative attachment": "e⁻ + Co(NH2)2 → Co(NH2)⁻ + NH2", "eV": {"ωB97M-V": 2.61, "PBE0-D3(BJ)": 2.6, "r²SCAN-D4": 2.47, "B2GP-PLYP-D3(BJ)": 2.72, "CCSD(T)": 2.65}, "agreement": "They agree on its sign, and span 0.25 eV (10% of ωB97M-V's).", "of_which_eV": {"zero-point": -0.21, "spin–orbit": 0.0}, "dissociation_energy_of_Co(NH2)2⁻_into_these_in_ωB97M-V_eV": 3.59}, {"dissociative attachment": "e⁻ + Co(NH2)2 → Co(NH2) + NH2⁻", "eV": {"ωB97M-V": 2.79, "PBE0-D3(BJ)": 3.0, "r²SCAN-D4": 2.92, "B2GP-PLYP-D3(BJ)": 3.11, "CCSD(T)": 2.98}, "agreement": "They agree on its sign, and span 0.32 eV (11% of ωB97M-V's).", "of_which_eV": {"zero-point": -0.2, "spin–orbit": 0.0}, "dissociation_energy_of_Co(NH2)2⁻_into_these_in_ωB97M-V_eV": 3.76}, {"ion pair": "e⁻ + Co(NH2)2 → Co(NH2)⁺ + NH2⁻ + e⁻", "eV": {"ωB97M-V": 10.11, "PBE0-D3(BJ)": 10.18, "r²SCAN-D4": 10.18, "B2GP-PLYP-D3(BJ)": 10.23, "CCSD(T)": 10.24}, "agreement": "They agree on its sign, and span 0.13 eV (1% of ωB97M-V's).", "of_which_eV": {"zero-point": -0.18, "spin–orbit": 0.01}}]}], "notes": ["In ωB97M-V the lowest dissociative ionisation here is e⁻ + Co(NH2)2 → Co(NH2)⁺ + NH2 + 2 e⁻, at 10.78 eV. It's the lowest in the other methods too.", "In ωB97M-V the lowest dissociative attachment here is e⁻ + Co(NH2)2 → Co(NH2)⁻ + NH2, at 2.61 eV. It's the lowest in the other methods too."]}, "structures": [{"species": "Co(NH2)2", "spin": "quartet", "⟨S²⟩_in_ωB97M-V": 3.76, "spins_relaxed": ["doublet", "quartet"], "starts_relaxed": {"by the learned potential": 38, "by DFT": 10}, "in_ωB97X-D3(BJ)": {"parts": [{"part": "Co", "count": 1, "Hirshfeld_charge_e": 0.47, "Hirshfeld_spin": 2.68}, {"part": "NH2", "count": 2, "distances_Å": {"Co–N": 1.824}, "Hirshfeld_charge_e": -0.23, "Hirshfeld_spin": 0.16}], "angles_degrees": {"N–Co–N": [180]}, "zero_point_energy_eV": 1.351, "harmonic_wavenumbers_cm⁻¹": "137 170 392 393 400 572 624 703 722 1590 1594 3582 3583 3662 3663", "atoms_Å": "Co 0.000 0.000 0.000; N -1.520 0.961 -0.306; H -1.665 1.605 -1.070; H -2.355 0.939 0.260; N 1.522 -0.957 0.305; H 2.357 -0.934 -0.261; H 1.669 -1.600 1.069"}}, {"species": "Co(NH2)2⁺", "spin": "quintet", "⟨S²⟩_in_ωB97M-V": 6.02, "spins_relaxed": ["singlet", "triplet", "quintet", "septet"], "electronic_energies_of_other_low_spins_over_this_one_eV": {"triplet": {"ωB97M-V": 0.18, "PBE0-D3(BJ)": 0.22, "r²SCAN-D4": 0.29, "B2GP-PLYP-D3(BJ)": 0.65, "note": "This is a mixture of spins (⟨S²⟩ is 2.80 in ωB97M-V), so the pure triplet's gap may differ much."}}, "starts_relaxed": {"by the learned potential": 64, "by DFT": 11}, "in_ωB97X-D3(BJ)": {"parts": [{"part": "Co", "count": 1, "Hirshfeld_charge_e": 0.67, "Hirshfeld_spin": 2.73}, {"part": "NH2", "count": 2, "distances_Å": {"Co–N": 1.817}, "Hirshfeld_charge_e": 0.16, "Hirshfeld_spin": 0.64}], "angles_degrees": {"N–Co–N": [180]}, "zero_point_energy_eV": 1.361, "harmonic_wavenumbers_cm⁻¹": "152 152 485 559 574 612 614 722 724 1583 1586 3503 3512 3589 3590", "atoms_Å": "Co 0.000 0.000 0.000; N -1.523 0.945 -0.295; H -1.572 1.928 -0.557; H -2.471 0.582 -0.227; N 1.522 -0.945 0.296; H 2.043 -1.470 -0.404; H 1.999 -1.041 1.191"}}, {"species": "Co(NH2)2⁻", "spin": "triplet", "⟨S²⟩_in_ωB97M-V": 2.06, "spins_relaxed": ["singlet", "triplet", "quintet"], "starts_relaxed": {"by the learned potential": 44, "by DFT": 9}, "in_ωB97X-D3(BJ)": {"parts": [{"part": "Co", "count": 1, "Hirshfeld_charge_e": -0.14, "Hirshfeld_spin": 1.94}, {"part": "NH2", "count": 2, "distances_Å": {"Co–N": 1.894}, "Hirshfeld_charge_e": -0.43, "Hirshfeld_spin": 0.03}], "angles_degrees": {"N–Co–N": [180]}, "zero_point_energy_eV": 1.283, "harmonic_wavenumbers_cm⁻¹": "142 150 197 352 366 502 556 586 632 1547 1547 3492 3492 3564 3568", "atoms_Å": "Co 0.000 0.000 0.000; N -1.610 0.925 -0.371; H -1.529 1.800 -0.881; H -2.223 1.114 0.418; N 1.610 -0.925 0.371; H 2.223 -1.118 -0.416; H 1.532 -1.796 0.889"}}], "notes_on_the_results": {"doubts": ["In the reference determinant of CCSD(T), Co(NH2)2⁻ is a mixture of spins (⟨S²⟩ is 2.35, against 2.00 for a pure triplet), which makes CCSD(T) and B2GP-PLYP-D3(BJ) less sure.", "In ωB97M-V, Co(NH2) is a mixture of spins (⟨S²⟩ is 2.20, against 2.00 for a pure triplet), and no energy is corrected for that.", "In ωB97M-V, Co(NH2)2⁺ at the neutral's structure is a mixture of spins (⟨S²⟩ is 2.72, against 2.00 for a pure triplet), and no energy is corrected for that.", "In the reference determinant of CCSD(T), Co(NH2)2⁻ at the neutral's structure is a mixture of spins (⟨S²⟩ is 2.38, against 2.00 for a pure triplet), which makes CCSD(T) and B2GP-PLYP-D3(BJ) less sure.", "The lowest state of Co(NH2)2⁻ at the neutral's structure differs from the neutral's by more than one electron's orbital, so a spectrum's first strong band may be another's."]}, "run_times": ["search over shapes, conformers and spins, with the learned potential OrbMol-v2, 2 runs (4 to 7 atoms): 19 to 26 s each on 4 vCPUs (AMD EPYC).", "ωB97X-D3(BJ) relaxations of a neutral species, with its vibrations, and its single points in four functionals and with spin–orbit coupling, and its ions at that structure, its Hartree–Fock orbitals and its dipole in small fields, in PySCF, 3 runs (3 to 7 atoms): 36 to 1,105 s each on 4 vCPUs (AMD EPYC).", "CCSD(T) in a quadruple-zeta basis, in PySCF, 9 runs (4 to 7 atoms): 66 to 612 s each on 8 vCPUs (AMD EPYC, Intel Xeon).", "search over the ions' shapes, conformers and spins, with the learned potential OrbMol-v2, 3 runs (3 to 7 atoms): 15 to 43 s each on 4 vCPUs (AMD EPYC).", "ωB97X-D3(BJ) relaxations of a cation, with its vibrations, and its single points in four functionals and with spin–orbit coupling, in PySCF, 3 runs (3 to 7 atoms): 22 to 909 s each on 4 vCPUs (AMD EPYC).", "ωB97X-D3(BJ) relaxations of an anion, with its vibrations, and its single points in four functionals and with spin–orbit coupling, in PySCF, 3 runs (3 to 7 atoms): 26 to 1,309 s each on 4 vCPUs (AMD EPYC).", "CCSD(T) in a quadruple-zeta basis, in PySCF, 3 runs (3 atoms): 9 to 10 s each on 4 vCPUs (AMD EPYC)."]}